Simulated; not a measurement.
{"formula": "CuZn2Ga6", "space_group": "R3", "property": "plasma frequency and Fermi velocity", "method": {"name": "r²SCAN", "program": "The DFT code and BoltzTraP2 26.3.1", "known_error": "In our tests on 28 metals, its plasma frequencies missed the measured ones by 13% in the median and were mostly too high, most of all in the magnets Fe and FeSn, at 1.7 and 2.6 times the measured."}, "notes": ["BoltzTraP2 interpolated the bands from 690 irreducible k-points. The sums over the Fermi surface are at 300 K, without spin–orbit coupling. The plasma frequency is Drude's, unscreened. All electrons are taken to have one mean free path λ, which isn't calculated. Correlations that make electrons heavier are left out."], "structure": {"cell": {"a": 5.988, "c": 14.885}, "sites": [["Cu", "3a", 0, 0, 0], ["Zn", "3a", 0, 0, 0.1674], ["Zn", "3a", 0, 0, 0.3331], ["Ga", "9b", 0.0352, 0.6029, 0.2316], ["Ga", "9b", 0.0699, 0.4204, 0.4094]], "relaxed_in": "r²SCAN", "starting_structure": "a calculated one from the Alexandria database"}, "values": {"plasma_frequency_eV": 6.94, "rms_fermi_velocity_1e5_m_per_s": 10.3, "resistivity_times_mean_free_path_1e-16_ohm_m2": 11.4, "lowest_plasma_frequency_eV": 6.79, "highest_plasma_frequency_eV": 7.02, "resistivity_times_mean_free_path_along_best_axis_1e-16_ohm_m2": 11.4, "resistivity_times_mean_free_path_along_worst_axis_1e-16_ohm_m2": 11.5}, "ground_state": {"method": "r²SCAN", "program": "dft", "energy_above_hull_meV_per_atom": 143, "magnetic_order": "none"}, "notes_on_the_results": {"notes": ["The plasma frequency is 7.02 eV in the ab plane and 6.79 along c, with a root mean square of 6.94. On their own k-mesh, these sums have 0.30 states per eV and atom at the Fermi level.", "The resistivity times λ is 11.4 × 10⁻¹⁶ Ω m² in the ab plane and 11.5 along c, with a harmonic mean of 11.4."]}, "run_times": {"this_property": ["r²SCAN single point with band energies, 5 runs (9 atoms, 7×7×7 k-mesh): from 18 s (bands at 320 k-points) to 37 s (bands at 690 k-points) on 16 vCPUs, summing to 2.4 min.", "BoltzTraP2, band interpolation and Boltzmann transport, 3 runs (9 atoms): from 12 s (7 bands, 226 irreducible k-points) to 15 s (8 bands, 690 irreducible k-points) on 4 vCPUs (AMD EPYC), summing to 40 s.", "Together these used 41 vCPU-minutes."]}}